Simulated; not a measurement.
{"title": "HF breaking the Si–O back bond of (*O)₃Si(SH), on α-cristobalite SiO₂(101) with 4.9 single silanols per nm²", "sort": "cleavage of a back bond", "process": "chemical etching, by neutral molecules or atoms in a vacuum, with no ions, light or solvent", "equation": "(*O)₃Si(SH) + HF(g) → (*O)₂SiF(SH) + *OH", "notation": "A star marks an atom that is bound to the rest of the solid, a dot a dangling bond, and (g) one molecule or atom in the gas.", "surface": "α-cristobalite SiO₂(101) with 4.9 single silanols per nm². On the reacting Si atom, SH took the place of OH.", "molecules": ["HF, hydrogen fluoride"], "series": [{"series": "A molecule breaks one of a surface atom's bonds (the proton's relay: none; the surface: α-cristobalite SiO₂(101) with 4.9 single silanols per nm²; the site: 1; the bond: to *O (a back bond); the atom's end groups: (SH); the atom's bonds to the solid: 3)", "what_changes": "the etchant", "here": "HF"}, {"series": "A molecule breaks one of a surface atom's bonds (the etchant: HF; the surface: α-cristobalite SiO₂(101) with 4.9 single silanols per nm²; the site: 1; the bond: to *O (a back bond); the atom's end groups: (SH); the atom's bonds to the solid: 3)", "what_changes": "the proton's relay", "here": "none"}, {"series": "A molecule breaks one of a surface atom's bonds (the etchant: HF; the proton's relay: none; the surface: α-cristobalite SiO₂(101) with 4.9 single silanols per nm²; the site: 1; the bond: to *O (a back bond); the atom's bonds to the solid: 3)", "what_changes": "the atom's end groups", "here": "(SH)"}, {"series": "A molecule breaks one of a surface atom's bonds (the etchant: HF; the proton's relay: none; the atom's end groups: (SH); the atom's bonds to the solid: 3; the kind of bond: one to the solid)", "what_changes": "the surface and its site, and where an atom has unlike bonds the one that breaks", "here": "α-cristobalite SiO₂(101) with 4.9 single silanols per nm²; site 1; (*O)₃Si(SH); bond to *O (a back bond)"}], "method": {"slab": "The slab was cut from the bulk crystal, with two sheets of tetrahedra. Its lowest layers are held at the bulk's places, and their cut bonds are capped with H. Its top was annealed with the learned potential PET-MAD-S 1.6, and r²SCAN+rVV10 then chose among several forms. For this record DFT relaxed all but the 40 held atoms of the slab's 112 (Si₃₂H₁₆SO₆₃), in a periodic cell of 12.86 by 12.86 Å at 99° (1.63 nm²) that is 22.5 Å high. The cell's sides and the held atoms' places were set beforehand, with our DFT code, another plane-wave PAW code.", "dft": "Plane-wave PAW DFT in VASP 6.6.1, with a cutoff of 500 eV, the Γ point alone, Gaussian smearing of 0.01 eV and a dipole correction. Each gas is one molecule in a box, at the same cutoff. The PAW datasets are VASP's F_GW_new, H_GW, O_GW_new, S_h and Si, whose projectors are applied in real space on slabs. Structures were converged on r²SCAN+rVV10's own forces, to 0.03 eV/Å unless a doubt says otherwise, by our optimiser, in which a learned potential only chooses the next point. Each energy is then a single point from a fresh start, with its total moment held at a whole number. Where a closed shell on a slab had orbitals that polarise easily, or a narrow gap, a start with opposed moments was tried too, and a triplet if that won, if the gap was narrow or, in r²SCAN+rVV10, if one atom had filled and empty levels close together. A molecule with a small gap was tried at other total moments. Other methods began from r²SCAN+rVV10's moments, and on a slab kept an open shell's total. The lowest state is given, and that search can miss a lower one. The values in HSE06-D3(BJ), rev-vdW-DF2 and RPBE are such single points on r²SCAN+rVV10's structures, and not those methods' own minima or saddles. RPBE has no dispersion term, so can put a state that dispersion binds, as it does a large adsorbed molecule, far too high. Short launches in RPBE start each run, seed its spins, and print the charges of r²SCAN+rVV10's orbitals, which they then hold still. Their energies and forces, of which VASP can warn, aren't used. HSE06's exact exchange is on VASP's coarser grid (PRECFOCK = Fast), which by an estimate puts about 1% of such cases off by 0.02 to 0.05 eV, or over 10% of a small value.", "search": "Paths were searched with the potential PET-MAD (PET-MAD-S 1.6, learned from r²SCAN without spin), with D3(BJ) added. From 3 choices of reacting atoms it relaxed 157 poses with the bonds half made, tried to climb from 7 of them to saddles, and drove the bonds from 16 other starts, and found 20 paths, repeats included. 6 of the lowest paths were then tried in DFT. The record gives one that runs downhill from the gas if there is one, and otherwise the lowest, preferring those without side reactions. Each saddle has a negative curvature in DFT, and was followed down on both sides. A lower path, or another reaction altogether, may exist. Any barrier between the gas and the path's start wasn't searched for in DFT. Beside those counts, a second search from 23 new starts, with another learned potential, offered DFT two further paths. The path that is given came from it. The lowest product was also sought by a second search, from new starts. Adsorbed forms were then sought again, by 268 relaxations on PET-MAD, this time also keeping those in which a proton passes to a base. DFT relaxed 1 of the new forms, which gave the adsorbed complex. That further search for adsorbed forms also began on O atoms within 5.8 Å of the reacting atom, as it did in only a few like steps. It gave a distant form, in which the gas lies 5.1 Å from the nearest of the surface's reacting atoms.", "clusters": "A value “on a cluster” is the slab's in HSE06-D3(BJ), plus the named method's less HSE06-D3(BJ)'s on H7FO3SSi2, which is cut from each structure around the reacting atoms, with H on its 5 cut bonds. A gas is its own cluster. Those runs are PySCF's, all-electron and scalar-relativistic (X2C), with density fitting and no counterpoise correction. The functionals are in x2c-TZVPPall with added diffuse functions, and the VV10 and rVV10 terms are evaluated on densities that were converged without them. CCSD(T) is on restricted Hartree–Fock orbitals in x2c-TZVPPall, with a frozen core, and without the empty natural orbitals that MP2 and HSE06 hardly fill. MP2 adds those orbitals and the step to x2c-QZVPPall with diffuse functions, without extrapolating. Whatever the cluster leaves out, such as most of a molecule's binding by dispersion, stays the hybrid's. As a test of the cut, the change from r²SCAN+rVV10 to HSE06-D3(BJ) in the reaction energy differs by 0.08 eV between cluster and slab, or 15% of that value. In six steps of deposition, ωB97M-V's values on a cluster lay a mean 0.07 eV (6%) from its values on the whole slab in our DFT code, mostly binding more, and 0.19 eV (25%) for one adsorption.", "zero_point_terms": "They are harmonic, from the vibrations of 9 atoms at and around the reacting bonds, with all the others held. DFT's are from central differences of 0.03 Å, which soften the turning of an X–H, so that a free H₂'s or HF's reads up to about 200i cm⁻¹. "}, "known_errors": ["Where 17 saddles from the same search were set against experiments, mostly for small molecules on silicon and metals, r²SCAN+rVV10's energy from the gas was off by 0.38 eV on average (70% of their mean size), and too low in 16. Against seven measured activation energies of eliminations from silanes, halodisilanes and germanes in the gas, r²SCAN+rVV10 with zero-point terms was off by 0.18 eV on average (8%), and missed our mark on the changes between like reactions (0.28 eV off, or about 100% of their mean size). On those molecules ωB97M-V (7%) and CCSD(T) (5%) met our marks. The highest step of one atom's removal didn't predict the measured activation energies of eight whole etches of Si and SiO₂, and missed our mark. Three of those, all by halogens or their atoms, had a stage for which no path to a stable product was found, and the other five were off by 0.8 eV on average (about 80%). These checks, and any counts of repeated searches, are from calculations in our DFT code, another code. The quickest 26 of 28 steps that were searched afresh in both codes had the same sort of outcome, though in one a search found only a part of the path. Their r²SCAN+rVV10 barriers and other energies differed by a mean 0.018 eV (under 2%), and by at most 0.05 eV but for two reaction energies (0.13 and 0.28 eV), whose searches probably found different products. The other 2 weren't compared.", "In a random 44 steps with a whole barrier, a harder search from another seed moved that by a mean 0.04 eV (3%), and lowered no highest saddle by over 0.05 eV, but in two it found only a barrier 0.3 or 0.5 eV (5 or 48%) higher. Of eight with a partial or stray path, it lowered one by 1.05 eV (75% of those barriers' mean). Of 11 with no barrier, it gave a saddle in one. ", "Energies are electronic ones, extrapolated to no smearing, with no zero-point, thermal or entropy terms and no spin–orbit coupling. They hold for this slab and coverage, and the slab's size wasn't varied for this case.", "A lower adsorbed form may still lie nearby. "], "doubts": ["Some of these results are doubtful; see the notes after them."], "reacting_bonds": {"mechanism_searched": "The reacting Si atom gains F, and the O atom from which it parts gains H.", "site_and_mechanism": "directly", "bonds_to_form": ["Si81–F113", "O85–H114"], "bonds_to_break": ["F113–H114", "Si81–O85"]}, "outcome": "Two saddles were found on the path.", "values": [{"quantity": "barrier", "definition": "The energy of saddle 1 less that of the adsorbed complex. It's the path's largest rise from a minimum to a later saddle. The path itself starts 0.49 eV above the latter, and no barrier between those two was calculated. Each method takes its own largest such value, among the sound states that it calculated, so in rev-vdW-DF2 and RPBE it's from the adsorbed complex to saddle 2.", "eV": {"r²SCAN+rVV10": 1.53, "CCSD(T) on a cluster": null, "HSE06-D3(BJ)": 1.61, "rev-vdW-DF2": 1.5, "RPBE": 1.67, "ωB97M-V on a cluster": null}, "agreement": "The slab's 3 methods with dispersion span 0.11 eV, or 7% of r²SCAN+rVV10's value.", "zero_point_term_to_add_eV": {"r²SCAN+rVV10": -0.05}}, {"quantity": "saddle's energy from the gas", "definition": "The energy of saddle 1 less that of the reactants apart. It's negative where the saddle lies below the gas's level. Each method takes its own largest such value, among the sound states that it calculated, so in rev-vdW-DF2 and RPBE it's from the reactants apart to saddle 2.", "eV": {"r²SCAN+rVV10": 0.76, "CCSD(T) on a cluster": 1.01, "HSE06-D3(BJ)": 0.88, "rev-vdW-DF2": 0.8, "RPBE": 1.23, "ωB97M-V on a cluster": 0.88}, "agreement": "The slab's 3 methods with dispersion agree on the sign, and span 0.12 eV, or 16% of r²SCAN+rVV10's value. RPBE, without dispersion, has the same sign as r²SCAN+rVV10.", "zero_point_term_to_add_eV": {"r²SCAN+rVV10": 0.03}}, {"quantity": "reverse barrier", "definition": "The energy of saddle 1 less that of the path's end. It's the largest such rise on the way back from the path's end. Each method takes its own largest such value, among the sound states that it calculated, so in rev-vdW-DF2 and RPBE it's from the path's end to saddle 2.", "eV": {"r²SCAN+rVV10": 0.27, "CCSD(T) on a cluster": 0.34, "HSE06-D3(BJ)": 0.25, "rev-vdW-DF2": 0.16, "RPBE": 0.01, "ωB97M-V on a cluster": 0.25}, "agreement": "The slab's 3 methods with dispersion span 0.11 eV, or 41% of r²SCAN+rVV10's value.", "zero_point_term_to_add_eV": {"r²SCAN+rVV10": -0.07}}, {"quantity": "largest rise", "definition": "Each method's own largest rise from one state to a later one, between the reactants and the products, among the states that it calculated. In r²SCAN+rVV10 it's from the adsorbed complex to saddle 1.", "eV": {"r²SCAN+rVV10": 1.53, "CCSD(T) on a cluster": null, "HSE06-D3(BJ)": 1.61, "rev-vdW-DF2": 1.5, "RPBE": 1.67, "ωB97M-V on a cluster": null}, "agreement": "The slab's 3 methods with dispersion span 0.11 eV, or 7% of r²SCAN+rVV10's value.", "zero_point_term_to_add_eV": {"r²SCAN+rVV10": -0.05}}, {"quantity": "adsorption energy", "definition": "The energy of the adsorbed complex less that of the reactants apart. It's negative where the gas binds, before it reacts. Only places near the reacting sites were searched.", "eV": {"r²SCAN+rVV10": -0.77, "CCSD(T) on a cluster": null, "HSE06-D3(BJ)": -0.72, "rev-vdW-DF2": -0.7, "RPBE": -0.45, "ωB97M-V on a cluster": null}, "agreement": "The slab's 3 methods with dispersion agree on the sign, and span 0.07 eV, or 9% of r²SCAN+rVV10's value. RPBE, without dispersion, has the same sign as r²SCAN+rVV10.", "zero_point_term_to_add_eV": {"r²SCAN+rVV10": 0.08}}, {"quantity": "reaction energy", "definition": "The energy of the path's end less that of the reactants apart. It's negative where the step releases energy. The product is the minimum in which this path ends, and may not be the lowest.", "eV": {"r²SCAN+rVV10": 0.49, "CCSD(T) on a cluster": 0.67, "HSE06-D3(BJ)": 0.64, "rev-vdW-DF2": 0.64, "RPBE": 1.21, "ωB97M-V on a cluster": 0.63}, "agreement": "The slab's 3 methods with dispersion agree on the sign, and span 0.15 eV, or 31% of r²SCAN+rVV10's value. RPBE, without dispersion, has the same sign as r²SCAN+rVV10.", "zero_point_term_to_add_eV": {"r²SCAN+rVV10": 0.1}}, {"quantity": "reaction energy to the lowest product found", "definition": "The same equation's energy, to the lowest product of a separate search over sites and conformers, which a learned potential proposed and DFT relaxed. No path to that product was calculated. This case's series take this value. Its route or site: directly. In it O57 is bonded to H114 and Si53; Si81 is bonded to F113, O78, O85 and S111; F113 is bonded to Si81; H114 is bonded to O57.", "eV": {"r²SCAN+rVV10": -0.44, "HSE06-D3(BJ)": -0.3, "rev-vdW-DF2": -0.32, "RPBE": -0.1}, "agreement": "The slab's 3 methods with dispersion agree on the sign, and span 0.14 eV, or 32% of r²SCAN+rVV10's value. RPBE, without dispersion, has the same sign as r²SCAN+rVV10."}], "rate_constants": {"about": "log₁₀ of rates in s⁻¹ over one saddle at one site, by harmonic transition-state theory. Each takes its method's energies, and r²SCAN+rVV10's quantum vibrations of the atoms that the zero-point terms cover, with those under 50 cm⁻¹ raised to that. The spread is that of the methods with dispersion. It isn't the whole error, since tunnelling, other paths, anharmonic motion and the other atoms' entropy are left out. None is given where a barrier is too low for the theory, or from a molecule that the method binds by under 3kT. They haven't been checked against measurements, and aren't rates of growth or etching.", "tables": [{"of": "From the gas over saddle 1. It's for a free site and an ideal gas at 1 Torr, and holds while adsorbed molecules mostly desorb again. None is given where they would mostly fill the site. In rev-vdW-DF2 and RPBE another of the path's rises is larger, so there the step can be slower than this.", "rates": [{"celsius": 250, "log10_per_second": {"r²SCAN+rVV10": -5.2, "CCSD(T) on a cluster": -7.7, "HSE06-D3(BJ)": -6.4, "rev-vdW-DF2": -5.3, "RPBE": -8.8, "ωB97M-V on a cluster": -6.4}, "spread_in_decades": 2.5}, {"celsius": 600, "log10_per_second": {"r²SCAN+rVV10": -2.3, "CCSD(T) on a cluster": -3.7, "HSE06-D3(BJ)": -3.0, "rev-vdW-DF2": -2.3, "RPBE": -4.4, "ωB97M-V on a cluster": -3.0}, "spread_in_decades": 1.4}]}, {"of": "From the adsorbed complex over saddle 1. The molecule can desorb instead, so this doesn't rank gases by how readily they react. In rev-vdW-DF2 and RPBE another of the path's rises is larger, so there the step can be slower than this.", "rates": [{"celsius": 25, "log10_per_second": {"r²SCAN+rVV10": -12.7, "HSE06-D3(BJ)": -13.9, "rev-vdW-DF2": -11.6, "RPBE": -13.5}, "spread_in_decades": 2.3}, {"celsius": 250, "log10_per_second": {"r²SCAN+rVV10": -1.9, "HSE06-D3(BJ)": -2.6, "rev-vdW-DF2": -1.3, "RPBE": -2.3}, "spread_in_decades": 1.3}, {"celsius": 600, "log10_per_second": {"r²SCAN+rVV10": 3.9, "HSE06-D3(BJ)": 3.4, "rev-vdW-DF2": 4.2, "RPBE": 3.6}, "spread_in_decades": 0.8}]}, {"of": "Backwards from the path's end over saddle 1. In rev-vdW-DF2 another of the path's rises is larger, so there the step can be slower than this.", "rates": [{"celsius": 25, "log10_per_second": {"r²SCAN+rVV10": 9.1, "CCSD(T) on a cluster": 7.8, "HSE06-D3(BJ)": 9.5, "rev-vdW-DF2": 11.5, "RPBE": null, "ωB97M-V on a cluster": 9.5}, "spread_in_decades": 3.7}, {"celsius": 250, "log10_per_second": {"r²SCAN+rVV10": 10.5, "CCSD(T) on a cluster": 9.8, "HSE06-D3(BJ)": 10.8, "rev-vdW-DF2": 11.9, "RPBE": null, "ωB97M-V on a cluster": 10.7}, "spread_in_decades": 2.1}, {"celsius": 600, "log10_per_second": {"r²SCAN+rVV10": 11.3, "CCSD(T) on a cluster": 10.9, "HSE06-D3(BJ)": 11.4, "rev-vdW-DF2": 12.1, "RPBE": null, "ωB97M-V on a cluster": 11.4}, "spread_in_decades": 1.2}]}]}, "notes": ["CCSD(T) on a cluster gave no energy for the adsorbed complex. That calculation wasn't run.", "ωB97M-V on a cluster gave no energy for the adsorbed complex. That calculation wasn't run."], "states": {"about": "All of these are r²SCAN+rVV10's, unless a key names another method. An atom's number is its place in the cell, and a bonded neighbour is any atom within about 1.3 times the sum of the covalent radii, which at a saddle can be a mere contact. Energies count from the surface before the step, with any arriving gas far away. An imaginary wavenumber is from DFT's curvature along a direction that the optimiser's model gave, so its size is roughly a lower limit. Stiff vibrations are the harmonic ones above 1300 cm⁻¹, of the atoms around the reacting bonds alone. A slab's gap and edges are those of the whole thin slab at its k-points, surface states and underside included, so they aren't the material's own. Where a molecule has no bound empty level, its LUMO is a state of its box. The dipole is the whole cell's, and is positive where its positive end is on top. Bader's charges are from VASP's smooth valence density, in basins that critic2 found, and in tests lay up to 0.23 e from those of our DFT code (about 6% of Si's, and 10% of H's). ", "in_order": [{"state": "the surface before the step", "is": "a minimum", "lengths_Å": {"Si81–O85": 1.62}, "stiff_vibrations_per_cm": [2562], "bonded_neighbours_Å": {"Si81": "O85 1.62, O57 1.62, O78 1.62, S111 2.13", "O85": "Si81 1.62, Si61 1.62"}, "bader_charges_e": {"Si81": 3.12, "O85": -1.62}, "gap_eV": {"r²SCAN+rVV10": 5.68, "HSE06-D3(BJ)": 6.45}, "band_edges_from_the_vacuum_eV": {"r²SCAN+rVV10": {"highest_filled": -7.3, "lowest_empty": -1.63}, "HSE06-D3(BJ)": {"highest_filled": -7.9, "lowest_empty": -1.45}}, "dipole_e_Å": -0.17, "angles_deg": {"Si81–O85–Si61": 142}}, {"state": "the arriving gas", "is": "a molecule of HF", "lengths_Å": {"F113–H114": 0.92}, "stiff_vibrations_per_cm": [4055], "bonded_neighbours_Å": {"F113": "H114 0.92", "H114": "F113 0.92"}, "bader_charges_e": {"F113": -0.77, "H114": 0.77}, "homo_lumo_gap_eV": {"r²SCAN+rVV10": 9.72, "HSE06-D3(BJ)": 10.73}}, {"state": "the adsorbed complex", "is": "a minimum off the path, the lowest that was found with the gas whole, which may lie at another site", "energy_eV": -0.77, "lengths_Å": {"F113–H114": 0.98, "H114–O98": 1.52, "F113–H108": 1.78}, "stiff_vibrations_per_cm": [2564, 2919], "bonded_neighbours_Å": {"O98": "H102 0.98, Si74 1.65", "H108": "O105 0.97", "F113": "H114 0.98", "H114": "F113 0.98"}, "bader_charges_e": {"O98": -1.48, "H108": 0.71, "F113": -0.81, "H114": 0.77, "sum over the atoms from the gas": -0.04}, "gap_eV": {"r²SCAN+rVV10": 5.8, "HSE06-D3(BJ)": 6.59}, "dipole_e_Å": -0.22}, {"state": "the path's start", "is": "a minimum", "energy_eV": -0.28, "lengths_Å": {"Si81–F113": 3.17, "O85–H114": 1.85, "F113–H114": 0.93, "Si81–O85": 1.64}}, {"state": "saddle 1", "is": "a saddle", "energy_eV": 0.76, "lengths_Å": {"Si81–F113": 1.93, "O85–H114": 1.09, "F113–H114": 1.29, "Si81–O85": 1.78}, "angles_deg": {"H114–F113–Si81": 74, "O85–Si81–F113": 71, "F113–H114–O85": 130, "Si81–O85–H114": 85}, "imaginary_wavenumber_per_cm": 466, "stiff_vibrations_per_cm": [2180, 2617], "bonded_neighbours_Å": {"Si81": "O78 1.62, O57 1.67, O85 1.78, F113 1.93, S111 2.12", "O85": "H114 1.09, Si61 1.67, Si81 1.78", "F113": "Si81 1.93", "H114": "O85 1.09"}, "bader_charges_e": {"Si81": 3.11, "O85": -1.56, "F113": -0.8, "H114": 0.7, "sum over the atoms from the gas": -0.1}, "gap_eV": {"r²SCAN+rVV10": 5.54, "HSE06-D3(BJ)": 6.28}, "dipole_e_Å": -0.19}, {"state": "intermediate 1", "is": "a minimum", "energy_eV": 0.6, "lengths_Å": {"Si81–F113": 1.69, "O85–H114": 0.98, "F113–H114": 1.79, "Si81–O85": 1.9}}, {"state": "saddle 2", "is": "a saddle", "energy_eV": 0.68, "lengths_Å": {"Si81–F113": 1.63, "O85–H114": 0.96, "F113–H114": 1.89, "Si81–O85": 2.35}, "angles_deg": {"H114–F113–Si81": 96, "O85–Si81–F113": 68, "F113–H114–O85": 102, "Si81–O85–H114": 95}, "stiff_vibrations_per_cm": [2724, 3785], "bonded_neighbours_Å": {"Si81": "O78 1.62, O57 1.64, F113 1.63, S111 2.14", "O85": "H114 0.96, Si61 1.63", "F113": "Si81 1.63", "H114": "O85 0.96"}, "bader_charges_e": {"Si81": 3.11, "O85": -1.47, "F113": -0.84, "H114": 0.69, "sum over the atoms from the gas": -0.16}, "gap_eV": {"r²SCAN+rVV10": 5.39, "HSE06-D3(BJ)": 6.13}, "dipole_e_Å": -0.12}, {"state": "the path's end", "is": "a minimum", "energy_eV": 0.49, "lengths_Å": {"Si81–F113": 1.6, "O85–H114": 0.96, "F113–H114": 1.62, "Si81–O85": 3.55}, "stiff_vibrations_per_cm": [2423, 3791], "bonded_neighbours_Å": {"Si81": "F113 1.60, O57 1.61, O78 1.62, S111 2.11", "O85": "H114 0.96, Si61 1.60", "F113": "Si81 1.60", "H114": "O85 0.96"}, "bader_charges_e": {"Si81": 3.1, "O85": -1.51, "F113": -0.85, "H114": 0.71, "sum over the atoms from the gas": -0.14}, "gap_eV": {"r²SCAN+rVV10": 5.84, "HSE06-D3(BJ)": 6.61}, "dipole_e_Å": -0.02}]}, "structures": {"about": "Positions in Å of the reacting groups and the atoms that hold them, with the vacuum along +z. The minima and saddles are r²SCAN+rVV10's. The slab is periodic in its plane, so two bonded atoms may be printed a cell apart.", "the path's start": "O57 5.30 11.20 11.64; Si61 7.36 14.09 11.88; O78 3.71 13.15 12.39; Si81 5.03 12.31 12.78; O85 6.26 13.39 12.86; S111 4.71 11.43 14.68; F113 4.88 14.78 14.76; H114 5.53 14.49 14.15", "saddle 1": "O57 5.36 11.30 11.76; Si61 7.48 14.07 11.81; O78 3.71 13.13 12.40; Si81 4.97 12.33 13.01; O85 6.44 13.33 12.88; S111 4.62 11.03 14.65; F113 4.96 13.63 14.43; H114 6.05 13.85 13.76", "saddle 2": "O57 5.41 11.23 11.91; Si61 7.57 14.14 11.75; O78 3.65 13.00 12.52; Si81 4.74 12.00 13.18; O85 6.52 13.48 12.80; S111 4.03 10.47 14.50; F113 5.19 12.79 14.53; H114 6.60 13.76 13.72", "the path's end": "O57 4.94 10.58 11.75; Si61 7.57 14.47 11.78; O78 3.65 12.73 12.47; Si81 4.58 11.52 13.00; O85 6.61 14.43 13.07; S111 3.80 10.67 14.77; F113 5.98 12.06 13.55; H114 6.45 13.60 13.53"}, "notes_on_the_results": {"doubts": ["The path's start lies 0.49 eV above the adsorbed complex. No path up to it was converged, so a higher saddle may lie there."]}, "run_times": ["relaxations with the learned potential PET-MAD and D3(BJ) (112 atoms): 74 s on 8 vCPUs (Intel Xeon).", "search for the lowest product with the learned potential PET-MAD and D3(BJ) (114 atoms): 517 s on 16 vCPUs (AMD EPYC).", "search for the step's paths with the learned potential PET-MAD and D3(BJ) (114 atoms): 2,657 s on 16 vCPUs (AMD EPYC).", "starts for a second search with the learned potential PET-MAD and D3(BJ) (114 atoms): 464 s on 8 vCPUs (AMD EPYC).", "searches for saddles and their ends with a learned potential, and not DFT (114 atoms): 37 s on one shared H100.", "single points on a second search's paths with the learned potential PET-MAD and D3(BJ) (114 atoms): 157 s on 4 vCPUs (AMD EPYC).", "first guesses at the step's saddles with the learned potential PET-MAD and D3(BJ) (114 atoms): 276 s on 16 vCPUs (AMD EPYC).", "relaxations with a learned potential, and not DFT (114 atoms): 46 s on one shared H100.", "checks of the proposed structures with the learned potential PET-MAD and D3(BJ) (114 atoms): 19 s on 8 vCPUs (AMD EPYC).", "search for adsorbed complexes with the learned potential PET-MAD and D3(BJ), 2 runs (114 atoms): 532 to 537 s each on 16 vCPUs (AMD EPYC, Intel Xeon).", "single points of a molecule or a capped cluster in HSE06-D3(BJ), ωB97M-V, r²SCAN+rVV10, in a triple-zeta basis, in PySCF, 5 runs (2 to 14 atoms): 10 to 98 s each on 8 vCPUs (AMD EPYC, Intel Xeon).", "CCSD(T) of a molecule or a capped cluster in a triple-zeta basis, with MP2 in a quadruple-zeta one, in PySCF, 2 runs (2 to 12 atoms): 10 to 120 s each on 8 vCPUs (AMD EPYC, Intel Xeon).", "CCSD(T) of a molecule or a capped cluster in a triple-zeta basis, with MP2 in a quadruple-zeta one, in PySCF, 3 runs (14 atoms): 228 to 293 s each on 16 vCPUs (AMD EPYC, Intel Xeon)."]}